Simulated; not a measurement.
{"formula": "MgZn2O3", "space_group": "Cc", "property": "infrared spectrum", "method": {"name": "r²SCAN, from the harmonic vibrations at Γ and the Born charges", "program": "dft", "known_error": "In our tests of r²SCAN on 200 measured infrared and Raman lines of 41 crystals, half of the frequencies were within 1.6% and nine in ten within 7%, soft ones worst, but no intensity was compared with a measurement."}, "notes": ["By symmetry, the optical modes are 16A′ + 17A″, seen in both Raman and infrared spectra.", "Only a few kinds of bond are examined in naming a mode's motion, so it may also stretch others.", "The lines are at their harmonic, transverse frequencies. Stability away from Γ wasn't calculated. Intensities are areas, averaged over directions and for a mole of the formula as it's written. A relative one has the largest as 100. Brackets give the direction of the field that is absorbed. Only the main shares of the kinetic energy are given.", "The remaining notes are on the crystal's structure and ground state.", "The gap of an oxide of Zn, Cd, In or tetravalent Sn in r²SCAN is often half the real one."], "caution": "Some of these results are doubtful; see the notes after them.", "structure": {"cell": {"a": 5.576, "b": 9.65, "c": 5.587, "beta": 109.62}, "sites": [["Mg", "4a", 0, 0.0844, 0], ["Zn", "4a", 0.0005, 0.2495, 0.5022], ["Zn", "4a", 0.0031, 0.4174, 0.0023], ["O", "4a", 0.3742, 0.0837, 0.1265], ["O", "4a", 0.377, 0.25, 0.6264], ["O", "4a", 0.3783, 0.4184, 0.1275]], "relaxed_in": "r²SCAN", "starting_structure": "a calculated one from the Alexandria database"}, "values": {"infrared_active_lines": 33, "strongest_line_cm-1": 410, "its_intensity_km_per_mol": 701, "total_intensity_km_per_mol": 2976, "highest_polar_longitudinal_frequency_cm-1": 637, "lines": [{"frequency_cm-1": 100, "symmetry": "A′ (⊥ b)", "relative_intensity": 0, "raman_active": true, "kinetic_energy": "Zn 77%, O 16%"}, {"frequency_cm-1": 100, "symmetry": "A″ (∥ b)", "relative_intensity": 0, "raman_active": true, "kinetic_energy": "Zn 77%, O 16%"}, {"frequency_cm-1": 123, "symmetry": "A′ (⊥ b)", "relative_intensity": 0, "raman_active": true, "kinetic_energy": "Zn 85%"}, {"frequency_cm-1": 132, "symmetry": "A″ (∥ b)", "relative_intensity": 0, "raman_active": true, "kinetic_energy": "Zn 84%"}, {"frequency_cm-1": 149, "symmetry": "A″ (∥ b)", "relative_intensity": 0, "raman_active": true, "kinetic_energy": "Zn 73%"}, {"frequency_cm-1": 160, "symmetry": "A′ (⊥ b)", "relative_intensity": 0, "raman_active": true, "kinetic_energy": "Zn 68%, Mg 17%, O 15%"}, {"frequency_cm-1": 183, "symmetry": "A′ (⊥ b)", "relative_intensity": 0, "raman_active": true, "kinetic_energy": "Zn 84%"}, {"frequency_cm-1": 191, "symmetry": "A″ (∥ b)", "relative_intensity": 0, "raman_active": true, "kinetic_energy": "Zn 83%"}, {"frequency_cm-1": 210, "symmetry": "A″ (∥ b)", "relative_intensity": 1, "raman_active": true, "kinetic_energy": "Zn 77%"}, {"frequency_cm-1": 228, "symmetry": "A′ (⊥ b)", "relative_intensity": 2, "raman_active": true, "kinetic_energy": "Zn 44%, Mg 35%, O 21%"}, {"frequency_cm-1": 285, "symmetry": "A″ (∥ b)", "relative_intensity": 5, "raman_active": true, "kinetic_energy": "Zn 49%, Mg 33%, O 18%"}, {"frequency_cm-1": 304, "symmetry": "A″ (∥ b)", "relative_intensity": 0, "raman_active": true, "kinetic_energy": "Mg 41%, Zn 40%, O 18%"}, {"frequency_cm-1": 310, "symmetry": "A′ (⊥ b)", "relative_intensity": 9, "raman_active": true, "kinetic_energy": "Zn 40%, Mg 38%, O 22%"}, {"frequency_cm-1": 321, "symmetry": "A′ (⊥ b)", "relative_intensity": 4, "raman_active": true, "kinetic_energy": "Mg 46%, Zn 31%, O 23%"}, {"frequency_cm-1": 373, "symmetry": "A″ (∥ b)", "relative_intensity": 2, "raman_active": true, "kinetic_energy": "Mg 50%, O 28%, Zn 22%"}, {"frequency_cm-1": 410, "symmetry": "A′ (⊥ b)", "relative_intensity": 100, "raman_active": true, "kinetic_energy": "O 83%", "motion": "stretches Zn–O"}, {"frequency_cm-1": 424, "symmetry": "A″ (∥ b)", "relative_intensity": 86, "raman_active": true, "kinetic_energy": "O 81%", "motion": "stretches Zn–O"}, {"frequency_cm-1": 428, "symmetry": "A′ (⊥ b)", "relative_intensity": 71, "raman_active": true, "kinetic_energy": "O 81%", "motion": "stretches Zn–O"}, {"frequency_cm-1": 445, "symmetry": "A″ (∥ b)", "relative_intensity": 13, "raman_active": true, "kinetic_energy": "O 80%", "motion": "stretches Zn–O"}, {"frequency_cm-1": 454, "symmetry": "A′ (⊥ b)", "relative_intensity": 6, "raman_active": true, "kinetic_energy": "O 82%", "motion": "stretches Zn–O"}, {"frequency_cm-1": 466, "symmetry": "A′ (⊥ b)", "relative_intensity": 32, "raman_active": true, "kinetic_energy": "O 80%", "motion": "stretches Zn–O"}, {"frequency_cm-1": 474, "symmetry": "A″ (∥ b)", "relative_intensity": 10, "raman_active": true, "kinetic_energy": "O 85%", "motion": "stretches Zn–O"}, {"frequency_cm-1": 507, "symmetry": "A′ (⊥ b)", "relative_intensity": 21, "raman_active": true, "kinetic_energy": "O 83%", "motion": "stretches Zn–O and Mg–O"}, {"frequency_cm-1": 510, "symmetry": "A″ (∥ b)", "relative_intensity": 0, "raman_active": true, "kinetic_energy": "O 77%, Mg 21%", "motion": "stretches Zn–O and Mg–O"}, {"frequency_cm-1": 515, "symmetry": "A″ (∥ b)", "relative_intensity": 0, "raman_active": true, "kinetic_energy": "O 90%", "motion": "stretches Mg–O and Zn–O"}, {"frequency_cm-1": 521, "symmetry": "A′ (⊥ b)", "relative_intensity": 2, "raman_active": true, "kinetic_energy": "O 96%", "motion": "stretches Zn–O"}, {"frequency_cm-1": 523, "symmetry": "A″ (∥ b)", "relative_intensity": 6, "raman_active": true, "kinetic_energy": "O 91%", "motion": "stretches Zn–O"}, {"frequency_cm-1": 526, "symmetry": "A′ (⊥ b)", "relative_intensity": 13, "raman_active": true, "kinetic_energy": "O 79%, Mg 20%", "motion": "stretches Mg–O"}, {"frequency_cm-1": 540, "symmetry": "A″ (∥ b)", "relative_intensity": 4, "raman_active": true, "kinetic_energy": "O 80%, Mg 19%", "motion": "stretches Mg–O and Zn–O"}, {"frequency_cm-1": 543, "symmetry": "A′ (⊥ b)", "relative_intensity": 3, "raman_active": true, "kinetic_energy": "O 78%, Mg 21%", "motion": "stretches Mg–O"}, {"frequency_cm-1": 545, "symmetry": "A″ (∥ b)", "relative_intensity": 11, "raman_active": true, "kinetic_energy": "O 76%, Mg 23%", "motion": "stretches Mg–O"}, {"frequency_cm-1": 551, "symmetry": "A′ (⊥ b)", "relative_intensity": 19, "raman_active": true, "kinetic_energy": "O 73%, Mg 27%", "motion": "stretches Mg–O"}, {"frequency_cm-1": 557, "symmetry": "A″ (∥ b)", "relative_intensity": 0, "raman_active": true, "kinetic_energy": "O 90%", "motion": "stretches Zn–O and Mg–O"}]}, "ground_state": {"method": "r²SCAN", "program": "dft", "energy_above_hull_meV_per_atom": 47, "magnetic_order": "none"}, "notes_on_the_results": {"notes": ["The second strongest line, at 424 cm⁻¹, is 86% as strong as the strongest, so a small error could make them change places.", "The Born charges, as means over directions and each element's atoms, are 1.90 for Mg, 2.03 for Zn and −1.98 for O.", "The remaining notes are on the crystal's structure and ground state.", "Learned potentials relaxed some other structures of this formula and put them higher, and DFT didn't calculate them, so one may still be lower."]}, "run_times": {"this_property": ["r²SCAN DFPT Γ-point phonons, permittivity and Born charges with their ground state (12 atoms, 96 k-points, further k-points of its own for the field's response): 63 s on 16 vCPUs (AMD EPYC)."]}}